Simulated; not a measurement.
{"formula": "Mg3Rh2Au", "space_group": "Cmmm", "property": "plasma frequency and Fermi velocity", "method": {"name": "r²SCAN", "program": "The DFT code and BoltzTraP2 26.3.1", "known_error": "In our tests on 28 metals, its plasma frequencies missed the measured ones by 13% in the median and were mostly too high, most of all in the magnets Fe and FeSn, at 1.7 and 2.6 times the measured."}, "notes": ["BoltzTraP2 interpolated the bands from 908 irreducible k-points. The sums over the Fermi surface are at 300 K, without spin–orbit coupling. The plasma frequency is Drude's, unscreened. All electrons are taken to have one mean free path λ, which isn't calculated. Correlations that make electrons heavier are left out."], "structure": {"cell": {"a": 4.365, "b": 13.074, "c": 3.245}, "sites": [["Mg", "2a", 0, 0, 0], ["Mg", "4i", 0, 0.3256, 0], ["Rh", "4j", 0, 0.1621, 0.5], ["Au", "2c", 0.5, 0, 0.5]], "relaxed_in": "r²SCAN", "starting_structure": "a calculated one from the Alexandria database"}, "values": {"plasma_frequency_eV": 4.98, "rms_fermi_velocity_1e5_m_per_s": 8.2, "resistivity_times_mean_free_path_1e-16_ohm_m2": 17.3, "lowest_plasma_frequency_eV": 4.0, "highest_plasma_frequency_eV": 5.43, "resistivity_times_mean_free_path_along_best_axis_1e-16_ohm_m2": 15.0, "resistivity_times_mean_free_path_along_worst_axis_1e-16_ohm_m2": 24.8}, "ground_state": {"method": "r²SCAN", "program": "dft", "energy_above_hull_meV_per_atom": 0, "magnetic_order": "none"}, "notes_on_the_results": {"notes": ["The plasma frequency is 5.43 eV along b, 5.39 along a and 4.00 along c, with a root mean square of 4.98. On their own k-mesh, these sums have 0.22 states per eV and atom at the Fermi level.", "The resistivity times λ is 15.0 × 10⁻¹⁶ Ω m² along a, 15.0 along b and 24.8 along c, with a harmonic mean of 17.3."]}, "run_times": {"this_property": ["r²SCAN single point with band energies, 3 runs (6 atoms, 432 k-points): from 11 s (bands at 136 k-points) to 20 s (bands at 320 k-points) on 4 vCPUs (AMD EPYC), summing to 51 s.", "r²SCAN single point with band energies, 2 runs (6 atoms, 432 k-points): 7 s (bands at 360 k-points) and 13 s (bands at 908 k-points) on 16 vCPUs (AMD EPYC).", "BoltzTraP2, band interpolation and Boltzmann transport, 3 runs (6 atoms): from 12 s (6 bands, 136 irreducible k-points) to 16 s (5 bands, 908 irreducible k-points) on 4 vCPUs (AMD EPYC), summing to 43 s.", "Together these used 12 vCPU-minutes."]}}